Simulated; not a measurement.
{"fragment": "H", "formula": "H", "covered_by": "Cl*, 8 in the cell, or 5.1 a nm²", "face": "IrSi(011)", "about": "Part of a network of reactions for the thermal atomic layer deposition of IrSi on itself. The slab was cut from the crystal at rev-vdW-DF2's lattice (a = 5.556, b = 3.295, c = 6.265 Å), and is 7.4 Å thick, with its lowest 50% of atoms held and Si outermost. In rev-vdW-DF2 it had the lowest surface energy, by only 1 to 3%, of 38 endings of 9 low-index faces that aren't polar, each in its smallest cell, at chemical potentials midway between those of the film's equilibria with its two neighbouring solids. In rev-vdW-DF2's tests of this slab with Cl, CO and an adatom, a finer k-mesh than the energies' moved an energy of adsorption by up to 0.03 eV (1.6%), and more held layers by 0.07 eV (4.1%), where the percentages are of those energies' mean size.", "method": "Plane-wave PAW DFT in our DFT code. rev-vdW-DF2 made the structures and vibrations, from starts that learned potentials proposed, and r²SCAN+rVV10, optB88-vdW and RPBE are single points on those structures. optB88-vdW is close kin to rev-vdW-DF2, so their agreement shows little. RPBE has no dispersion, so it binds large fragments too weakly, to the slab and to each other. A star marks what is adsorbed. Energies are electronic, with no zero-point energy unless they say so. PET-MAD ran with D3 dispersion. The slab is Ir48Si48, with its lowest 48 atoms held, in a cell of 1.57 nm² by 22.5 Å, with a dipole correction. Its k-mesh is 2×2 shifted for structures and 2×2 shifted for energies, which are extrapolated from a Gaussian smearing of 0.2 eV. Each energy had a search for lower electronic states. rev-vdW-DF2's also tested for a magnet, and the other methods have spin only where it found one. In a bond or a structure the slab's atoms are marked (s) and the layer's (l), and z is from the slab's highest atom under the layer alone. Atoms count as bonded within 1.22 times the sum of their covalent radii plus 0.1 Å, and hollows of different stacking aren't told apart. Wavenumbers are with the slab held still, so by the reduced mass the stretch of a bond to one of its atoms is too low, by up to about half where that atom is much the lighter. The layer is held still too, so the stretch of a heavy atom's bond to one of its light atoms can be several times too low. The layer's copies are spectators, and whatever the equation names is added to them. Every structure has that same count, which stay whole on the slab but are arranged anew, and its energy is taken against the layer alone, as its own search arranged it, which needn't be the lowest way. What is added can squeeze the spectators into the rest of a small cell, which can cost more than on a wide face at this coverage. Only a metal atom that is added, bare or in a complex, may bond to spectators, and not if one of its ligands is their like. Any other bond to one counts as another species, and so as another step. Whether such a layer would form, or last at a process's temperature, isn't tested here.", "the_layer_alone_in_rev-vdW-DF2": {"copies_by_their_bonds": {"Cl to 1 Si": 8}}, "known_errors": ["Against 9 binding energies of H, O and small molecules on Ru, Rh and Ir, derived from measurements, the mean absolute error was 0.33 eV (29% of the mean size) in rev-vdW-DF2, 0.49 (43%) in r²SCAN+rVV10, 0.33 (29%) in optB88-vdW and 0.29 (25%) in RPBE. In rev-vdW-DF2, all of them were too strong. RPBE's error is mostly that of NH₃ and two alkanes, which it binds too weakly or not at all. In rev-vdW-DF2, 7 differences between them of over 0.2 eV (0.61 on average) were 25% off, and 100% had the right sign. So rev-vdW-DF2 missed our pass mark (0.2 eV and 25%, with differences under 50% off and 85% right in sign). Trends between faces are barely tested. No measured case had a halogen, a precursor or a large ligand, or was on Mo or a compound.", "That check is of clean faces. Among spectators only two values were checked, water's binding among O on Ru and CO's barrier to burning among O on Rh (with 0.44 of a layer, against the measured 0.5), and the mean absolute error was 0.18 eV (20% of the mean size) in rev-vdW-DF2, 0.33 (37%) in r²SCAN+rVV10, 0.18 (21%) in optB88-vdW and 0.27 (30%) in RPBE. These are too few for a pass.", "A lower arrangement may exist. A fragment that is no step's reactant has seldom had such a start.", "Of 161 random states and tops on covered faces, a search twice as long from another seed found one lower by over 0.1 eV for 29 (18%), by 1.12 eV at most, and only a higher one for 25. It found one for 1 of the 2 that had none.", "In 14 random cases with no spin in the narrower cells, VASP's r²SCAN+rVV10 gave the saddles' heights over their two ends within 0.008 eV of this program's on average (1.0% of their mean size), and 0.04 eV at worst."], "search": "The learned potential PET-MAD relaxed 64 starts, and then 32 changes to the lowest. Some were set aside, as it bonded to a spectator (4 starts). Another learned potential relaxed the lowest again. DFT relaxed 2 of the proposed structures.", "reaction": "0.5 H2(g) → H*", "its_energy_eV": {"covered": {"rev-vdW-DF2": -0.55, "r²SCAN+rVV10": -0.76, "optB88-vdW": -0.45, "RPBE": -0.38, "range": "0.38 eV, 71% of their mean size (0.31 eV without RPBE)", "signs": "agree"}, "clean": {"rev-vdW-DF2": -0.36, "r²SCAN+rVV10": -0.53, "optB88-vdW": -0.29, "RPBE": -0.23}}, "rise_from_the_clean_face_eV": {"rev-vdW-DF2": -0.19, "r²SCAN+rVV10": -0.24, "optB88-vdW": -0.16, "RPBE": -0.15, "range": "0.09 eV, 49% of their mean size (0.08 eV without RPBE)", "signs": "agree"}, "in_rev-vdW-DF2": {"bonded": "H to 1 Ir", "bonded_on_the_clean_face": "H to 1 Ir", "bonds_to_the_slab_Å": {"H1–Ir(s)": [1.6]}, "bader_charge_e": -0.03, "work_function_eV": {"the_layer_alone": 6.01, "with_it": 6.0}, "wavenumbers_cm-1": "538 556 2145", "to_the_nearest_spectators_Å": ["H1–Cl(l) 2.90", "H1–Cl(l) 3.18", "H1–Cl(l) 3.82"], "structure_Å": "H1 0.00 0.00 0.53; Ir(s) -0.36 0.13 -1.02; Cl(l) -2.20 -1.10 2.06; Cl(l) -1.18 2.54 2.02; Cl(l) 3.48 -0.42 2.04"}, "run_times": ["a search for a fragment's layers with the learned potential PET-MAD (120 atoms): 4,595 s on 16 vCPUs (AMD EPYC).", "anneals by molecular dynamics, and relaxations with a learned potential, and not DFT (104 atoms): 105 s on one shared H100.", "relaxations with a learned potential, and not DFT, 2 runs (104 to 105 atoms): 1 s each on one shared H100.", "rev-vdW-DF2 relaxation of a slab in our DFT code, 4 runs (104 to 105 atoms): 107 to 168 s each on 16 vCPUs (AMD EPYC, Intel Xeon).", "rev-vdW-DF2 single point on a slab in our DFT code, with a search for lower electronic states, 3 runs (104 to 105 atoms): 66 to 488 s each on 16 vCPUs (AMD EPYC, Intel Xeon).", "a search for a fragment's poses with the learned potential PET-MAD (97 atoms): 49 s on 16 vCPUs (AMD EPYC).", "a search for a fragment's poses among spectators with the learned potential PET-MAD (105 atoms): 138 s on 16 vCPUs (AMD EPYC).", "r²SCAN+rVV10 single point on a slab in our DFT code, with a search for lower electronic states, 2 runs (104 to 105 atoms): 129 to 232 s each on 16 vCPUs (AMD EPYC).", "optB88-vdW single point on a slab in our DFT code, with a search for lower electronic states, 2 runs (104 to 105 atoms): 42 to 58 s each on 16 vCPUs (AMD EPYC).", "RPBE single point on a slab in our DFT code, with a search for lower electronic states, 2 runs (104 to 105 atoms): 42 s each on 16 vCPUs (AMD EPYC).", "rev-vdW-DF2 force constants of an adsorbate by finite differences in our DFT code (105 atoms): 263 s on 16 vCPUs (Intel Xeon)."]}